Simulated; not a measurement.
{"property": "migration barrier of a dopant or an impurity", "host": "GaN", "host_structure": "wurtzite", "guest": "Ta", "defect": "interstitial Ta", "charge": 3, "unpaired_electrons": 0, "choice_of_charge": "A rough first look in r²SCAN tried the charges +5, +4, +3 and +2. This one was taken as the lowest of those over part of the gap. It needn't be the stable one at a given Fermi level.", "definition": "The highest point of the lowest path that was found on which the guest can travel without end in at least one direction, counted from the defect's lowest form (a form is a relaxed local minimum), at a fixed charge and spin. As for diffusion in equilibrium, the path needn't pass through that form, though a guest that starts there has to get out of it first. The guest may take a host atom's site while that atom stays beside it (within 3.3 Å for the lowest form, unless the path has a lower one, and about 4.7 Å on the way, or 0.3 Å more in the larger cell). It leaves out the energy to form the defect, and any trapping at others.", "method": "Plane-wave PAW DFT in our DFT code, on the host's r²SCAN lattice, with the supercell fixed and all atoms free. Forms were relaxed from many starts and joined by climbing-image elastic bands, in r²SCAN at 420 eV, in 96 sites with one mean-value k-point. The search then went on from its low forms and hops in 300 sites with one mean-value k-point. In all it took 183 relaxations and 134 bands in r²SCAN. r²SCAN's barrier is from single points on the deciding structures, at 520 eV with 2×2×2 k-points. HSE06's adds to each of those the change from r²SCAN to HSE06 in the 96-site cell, where both relaxed the forms and the bands. HSE06 had no search of its own. The barrier has no spin polarisation. Single points at 420 eV, with the searches' k-points, then tested the lowest form and the highest saddle against r²SCAN's triplet and, if that lay under 2.5 eV above, against a start with opposite spins. Warnings about magnetism can come from those. A charged cell has a uniform background, and no correction, which would nearly cancel in a barrier. There is no zero-point, thermal, spin–orbit or added dispersion term.", "known_errors": "Against measured barriers of interstitials, r²SCAN missed 13 in covalent semiconductors, mostly silicon, by 0.11 eV on average (at worst 0.75 too low); 5 of H, Li and He in TiO₂, SnO₂ and In₂O₃ by 0.42 eV on average (at worst 1.15 too low); and 10 loosely measured ones, most in nitrides, by 0.43 eV on average (at worst 1.15 too low). HSE06 did about as well. None was of a halogen or in HfO₂, ZrO₂ or Al₂O₃, and a measured barrier can include trapping or be along a harder direction. The search can miss a lower form or path. A second one, with other random starts and twice the effort, moved 3 of 97 barriers by over 0.1 eV. VASP, on the same structures, came within 0.02 eV of 18 r²SCAN barriers of closed-shell defects in hosts with a gap, on average, and 0.11 at worst.", "doubts": ["Some of these results are doubtful; see the notes after them."], "migration_barrier_eV": {"r2SCAN": 1.42, "HSE06": 1.4}, "r2SCAN_barrier_is_for_travel": "within the (0 0 1) plane", "directions": {"about": "These are r²SCAN's as relaxed, and those by extent count from form A. Directions and planes are in the conventional cell, and stand for their equivalents, which together may span more dimensions than one path does. All but the lowest had a lighter search, and so are upper bounds.", "r2SCAN_barriers_by_extent_of_travel_eV": {"within the (0 0 1) plane": 1.42, "in all three dimensions": 1.81}, "if_it_never_rests_on_a_host_site": {"r2SCAN_barrier_eV": 1.36, "from_a_form_whose_r2SCAN_energy_is_eV": 0.44, "which_is": "Ta between the sites. Nearest to the guest are 3 N at 1.93 to 2.05 Å and 1 Ga at 2.34 Å."}}, "path": {"about": "Structures and energies here are r²SCAN's as relaxed, before the final single points, and energies count from form A. A letter stands for all of a form's copies by symmetry, and a hop may be taken either way. Up to five of the lowest forms are listed, with those on the path. Other atoms than those named may lie well off their sites.", "forms": {"A": {"r2SCAN_energy_eV": 0.0, "is": "Ta 0.4 Å from a site of Ga, with a displaced Ga atom 2.4 Å from it. Nearest to the guest are 3 N at 1.97 to 2.02 Å, 1 N at 2.33 Å and 1 Ga at 2.43 Å."}, "B": {"r2SCAN_energy_eV": 0.06, "is": "Ta on a site of Ga, with a displaced Ga atom 2.5 Å from it. Nearest to the guest are 4 N at 1.96 to 2.04 Å."}, "C": {"r2SCAN_energy_eV": 0.44, "is": "Ta between the sites. Nearest to the guest are 3 N at 1.93 to 2.05 Å and 1 Ga at 2.34 Å."}, "D": {"r2SCAN_energy_eV": 0.46, "is": "Ta on a site of Ga, with a displaced Ga atom 2.5 Å from it. Nearest to the guest are 4 N at 1.96 to 2.04 Å."}, "E": {"r2SCAN_energy_eV": 0.48, "is": "Ta on a site of Ga, with a displaced Ga atom 2.7 Å from it. Nearest to the guest are 4 N at 1.98 to 2.02 Å."}, "F": {"r2SCAN_energy_eV": 0.68, "is": "Ta between the sites. Nearest to the guest are 4 N at 1.98 to 2.12 Å and 1 Ga at 2.40 Å."}}, "hops": [{"hop": 1, "between": ["A", "C"], "largest_moves": "Ga by 2.7 Å and Ta by 1.6 Å", "r2SCAN_energies_along_it_eV": [0.0, 0.09, 0.34, 1.38, 1.32, 0.81, 0.45]}, {"hop": 2, "between": ["C", "F"], "largest_moves": "Ta by 1.3 Å", "r2SCAN_energies_along_it_eV": [0.44, 0.64, 1.36, 0.98, 0.68]}, {"hop": 3, "between": ["F", "F"], "largest_moves": "Ta by 0.8 Å", "r2SCAN_energies_along_it_eV": [0.68, 0.96, 1.42, 0.96, 0.68], "is_the_highest": true, "its_moments_or_occupations_change_on_the_way": true}], "a_sequence_of_hops_that_repeats": [1, 2, 3, 2, 1], "at_the_highest_saddle": "Nearest to the guest are 3 N at 1.94 to 2.00 Å."}, "r2SCAN_as_relaxed_by_sites_in_the_supercell_eV": {"96": 1.46, "300": 1.42, "96, for the larger cell's form and saddle": 1.41}, "structures": {"about": "The cells are the host's r²SCAN ones. The atoms are those within 4.5 Å of the guest, in Å from it, as r²SCAN relaxed them. The saddle needn't lie beside the lowest form.", "space_group": "P6_3mc (186)", "conventional_cell_ang": [[3.183, 0.0, 0.0], [-1.591, 2.757, 0.0], [0.0, 0.0, 5.183]], "supercell_ang": [[0.0, 0.0, 15.55], [15.915, 0.0, 0.0], [-7.957, 13.783, 0.0]], "lowest_form": ["Ta 0.00 0.00 0.00", "N 0.15 1.92 -0.38", "N -1.59 -1.09 -0.38", "N 1.74 -1.01 -0.21", "N 0.16 -0.10 2.32", "Ga -1.49 0.86 1.71", "N 0.10 -0.06 -2.70", "Ga 1.76 -1.02 -2.23", "Ga 0.12 1.88 -2.36", "Ga -1.56 -1.05 -2.36", "Ga -1.53 2.82 0.23", "Ga -3.20 -0.09 0.23", "Ga 1.77 2.76 0.38", "Ga -1.51 -2.91 0.38", "Ga 3.34 -0.05 0.42", "Ga 1.71 -2.87 0.42", "N -3.12 1.80 -0.30", "Ga 1.76 -1.02 3.01", "Ga 0.29 1.86 3.13", "Ga -1.46 -1.18 3.13", "N 3.29 1.77 -0.25", "N 0.11 -3.74 -0.25", "N -1.49 2.67 2.38", "N -3.06 -0.05 2.38", "N 1.75 2.72 2.33", "N -1.48 -2.88 2.33", "N 3.31 -0.06 2.36", "N 1.70 -2.84 2.36", "N -1.51 2.73 -2.86", "N -3.12 -0.06 -2.86", "Ga -3.11 1.79 -2.27", "N 1.74 2.73 -2.88", "N -1.49 -2.87 -2.88", "N 3.30 -0.06 -2.83", "N 1.70 -2.83 -2.83", "Ga 3.31 1.78 -2.21", "Ga 0.11 -3.76 -2.21"], "highest_saddle": ["Ta 0.00 0.00 0.00", "N -1.67 0.85 0.51", "N -0.10 -1.87 0.51", "N 1.70 0.98 0.40", "Ga 0.06 2.01 1.51", "Ga 1.77 -0.96 1.51", "Ga -1.85 -1.07 1.45", "Ga -1.77 0.91 -1.68", "Ga -0.10 -1.99 -1.68", "Ga 1.77 1.02 -1.64", "N -0.02 1.79 -1.96", "N 1.54 -0.91 -1.96", "N -1.71 -0.99 -2.09", "N -0.02 3.68 0.64", "N 3.18 -1.86 0.64", "N -1.65 -0.95 3.30", "N -0.01 1.86 3.36", "N 1.61 -0.94 3.36", "N -3.28 -1.90 0.60", "Ga -0.03 3.66 -1.33", "Ga 3.16 -1.86 -1.33", "Ga -3.27 1.84 1.24", "Ga -0.03 -3.75 1.24", "Ga 3.25 1.88 1.24", "Ga -3.28 -1.89 -1.37", "N -3.30 1.86 -2.05", "N -0.03 -3.79 -2.05", "Ga -1.63 0.91 3.90", "Ga -0.03 -1.87 3.90", "Ga 1.61 0.93 3.94", "N 3.31 1.91 -2.09", "Ga -0.03 1.83 -3.99", "Ga 1.58 -0.94 -3.99", "Ga -1.67 -0.97 -4.06"]}, "notes_on_the_results": {"doubts": ["In r²SCAN a form with the displaced host atom further from the guest, or the host further rearranged, lies up to 0.2 eV below the lowest compact form. It isn't the zero here, so the barrier may be too low by that much, or the defect may break up before it travels."]}, "warnings_in_any_run_including_those_set_aside": {"cutoff_below_recommended": "The cutoff of 420 eV is below the recommended 500 eV.", "changed_orbitals": "An atom's p, d or f electrons moved to other orbitals or atoms between two SCF runs.", "neb_electronic_states": "The barrier may be based on energies from two different electronic states.", "neb_end_point": "The first end point is at least 0.521 eV higher than another geometry on the same side of the energy maximum, so the barrier from this end point is underestimated.", "barrier_in_doubt": "The barrier may be inaccurate.", "lost_moment": "An atom or the cell lost its initial magnetic moment."}, "run_times": ["a first look at one charge, with several r²SCAN relaxations side by side, in our DFT code (97 atoms): 476 s on 16 vCPUs (AMD EPYC).", "a stretch of the search, which is many r²SCAN relaxations and elastic bands, in our DFT code, 9 runs (97 to 301 atoms): 4,109 to 7,264 s each on 16 vCPUs (AMD EPYC, Intel Xeon).", "r²SCAN single point, in our DFT code, 2 runs (97 atoms): 18 to 33 s each on 16 vCPUs (AMD EPYC).", "r²SCAN single point, at the higher cutoff and on the finer mesh, in our DFT code, 7 runs (301 atoms): 363 to 502 s each on 16 vCPUs (AMD EPYC).", "relaxations in r²SCAN and then in HSE06, in our DFT code, 2 runs (97 atoms): 133 to 136 s each on 16 vCPUs (AMD EPYC).", "elastic bands in r²SCAN and then in HSE06, with their ends' relaxations, in our DFT code, 5 runs (97 atoms): 604 to 1,098 s each on 16 vCPUs (AMD EPYC).", "HSE06 single point, in our DFT code (97 atoms): 69 s on 16 vCPUs (AMD EPYC).", "r²SCAN single points that test a closed shell against spin-polarised states, in our DFT code (301 atoms): 841 s on 16 vCPUs (AMD EPYC).", "r²SCAN and HSE06 single points that test a closed shell against spin-polarised states, in our DFT code, 2 runs (97 atoms): 370 to 526 s each on 16 vCPUs (AMD EPYC)."]}